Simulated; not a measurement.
{"formula": "Ag5Au2Zn4", "space_group": "C2/m", "property": "orbital make-up of the electronic states", "method": {"name": "r²SCAN, with Löwdin's projections of the states", "program": "our DFT code", "known_error": "In our tests on 61 crystals, our DFT code and VASP agreed within 0.05 eV on a centre and 1 point on a share nine times in ten, but another choice of orbitals often changes a share by 10 to 60% of itself, and typically moves a centre by 0.1 eV, or by 0.3 for an early metal's d and 0.7 for a metal's p."}, "notes": ["Our DFT code projects the states on free atoms' orbitals, made orthogonal by Löwdin's method, and our own script averages over energy, so counts and shares are approximate.", "A shell's centre is the mean energy of the middle 80% of its filled states, over all its element's atoms, and its marks are the means around their 10% and 90% points. Its count includes its share of the bonds, so a formally empty shell has one too.", "In our tests against measurement (in arXiv:1505.05245 and arXiv:2007.11150), r²SCAN put the d states of Zn and Cd 1.6 to 3.2 eV too high.", "Energies are from the Fermi level, and states are counted down to −12 eV, or −17 for Zn 3d. A shell may have gaps between its marks, so its centre is a mean and needn't be a level. Weight in a distant band can pull a mark far out, and the centre too.", "Densities of states are of both spins, and are converged to about 5%, except beside narrow peaks and in dips. Those at the Fermi level are averaged over about 0.1 eV, so beside a steep edge they take in its tail.", "These states are calculated without spin–orbit coupling, which would split Au 5d."], "caution": "Some of these results are doubtful; see the notes after them.", "structure": {"cell": {"a": 9.205, "b": 4.047, "c": 9.694, "beta": 101.3}, "sites": [["Ag", "2a", 0, 0, 0], ["Ag", "4i", 0.2851, 0, 0.9062], ["Ag", "4i", 0.3584, 0, 0.5508], ["Au", "4i", 0.0782, 0, 0.6487], ["Zn", "4i", 0.1901, 0, 0.2755], ["Zn", "4i", 0.4447, 0, 0.1774]], "relaxed_in": "r²SCAN", "starting_structure": "a calculated one from the Alexandria database"}, "values": {"filled_shells": {"Ag 4d": {"electrons_per_atom": 9.9, "centre_eV": -5.15, "lower_mark_eV": -6.6, "upper_mark_eV": -3.8}, "Au 5d": {"electrons_per_atom": 9.8, "centre_eV": -4.84, "lower_mark_eV": -6.7, "upper_mark_eV": -3.4}, "Zn 3d": {"electrons_per_atom": 10.0, "centre_eV": -7.79, "lower_mark_eV": -8.1, "upper_mark_eV": -6.9}}, "states_at_the_fermi_level_per_eV_per_atom": 0.24, "mean_states_per_eV_per_atom_in_ranges_from_the_fermi_level": {"−1.5 to 0 eV": 0.27, "−0.3 to 0 eV": 0.24, "0 to 0.3 eV": 0.23, "0 to 1.5 eV": 0.23}, "shares_at_the_fermi_level_percent": {"Ag 4d": 7, "Au 5d": 4, "Zn 3d": 1, "the rest": 88}, "states_at_the_fermi_level_per_eV_per_atom_of_its_element": {"Ag 4d": 0.034, "Au 5d": 0.056, "Zn 3d": 0.005}}, "ground_state": {"method": "r²SCAN", "program": "our DFT code", "energy_above_hull_meV_per_atom": 27, "magnetic_order": "none"}, "notes_on_the_results": {"notes": ["Within 1.5 eV of the Fermi level the density of states, per eV and atom and averaged over about 0.1 eV, is highest (0.29) at the lower end of that range. Within 1.5 eV of the Fermi level it is lowest (0.22) at +1.40 eV.", "The rest of the states lies in shells that aren't named, such as most elements' outer s, or in no orbital, as between the atoms. At the Fermi level it is so large that the named shells are a poor description. Most metals' empty p shells aren't projected on, so their neighbours' counts and shares take in part of that weight."]}, "run_times": {"this_property": ["Our DFT code, r²SCAN single point with density of states (11 atoms, 400 k-points, 2,268-point k-mesh for the density of states): 65 s on 16 vCPUs (AMD EPYC)."]}}